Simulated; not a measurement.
{"formula": "Ag3Bi3ZrSe8", "space_group": "R-3m", "property": "refractive index and optical absorption", "method": {"name": "r²SCAN with spin–orbit coupling, by independent particles, with the shift that would give HSE06's gap without the coupling, and without excitons, local fields or phonons", "program": "dft", "known_error": "In our tests it missed 15 measured gaps of compounds of Tl, Pb or Bi by 0.4 eV on average, mostly too low, and eight refractive indices were 4% too high."}, "notes": ["Each transition is smeared by 0.1 eV, which limits how well an onset is placed.", "The remaining notes are on the crystal's structure and ground state.", "r²SCAN+rVV10 puts Cu's and Ag's filled d levels too high, so such a compound's gap is typically 0.6 to 1.1 eV too narrow, and can close.", "With spin–orbit coupling a gap in r²SCAN+rVV10 is usually too narrow, so it needn't be nearer the real one than the gap without."], "values": {"refractive_index_at_long_wavelengths": 4.21, "electronic_permittivity": 17.7, "refractive_index_at_589_nm": 4.78, "refractive_index_at_589_nm_by_polarisation": {"across c": 4.74, "along c": 4.98}, "birefringence_at_long_wavelengths": 0.566, "birefringence_at_589_nm": 0.234, "abbe_number": null, "onset_of_direct_absorption_at_1_per_μm_eV": 1.29, "onset_above_band_gap_eV": 0.64, "onset_of_direct_absorption_at_10_per_μm_eV": 1.53, "direct_absorption_at_589_nm_per_μm": 50, "efficiency_of_an_ideal_solar_cell_0.5_μm_thick_by_direct_absorption_percent": 12.3}, "structure": {"cell": {"a": 8.234, "c": 19.555}, "sites": [["Ag", "9d", 0.5, 0, 0.5], ["Bi", "9e", 0.5, 0, 0], ["Zr", "3a", 0, 0, 0], ["Se", "6c", 0, 0, 0.2441], ["Se", "18h", 0.156, 0.844, 0.0812]], "relaxed_in": "r²SCAN+rVV10", "starting_structure": "a calculated one from the Alexandria database"}, "ground_state": {"method": "r²SCAN+rVV10", "program": "dft", "energy_above_hull_meV_per_atom": 25, "magnetic_order": "none"}, "notes_on_the_results": {"notes": ["Every transition is moved up by 0.41 eV, which without the coupling would make the least direct gap 1.59 eV, as in HSE06. The coupling narrows r²SCAN's least direct gap by 0.36 eV, to 0.82 eV, which the shift makes 1.23 eV. It narrows r²SCAN's band gap by 0.30 eV, and the same change turns the 0.95 eV in HSE06 into 0.65 eV.", "Some polarisation reaches 1 per μm at 1.27 eV, and at 1.43 eV all of them do, a spread of 0.16 eV. By axis, it is first reached at 1.27 eV across c and 1.43 eV along c.", "Up to 8 eV, the mean ε₂, smoothed by 0.1 eV, has a peak of 25 at 2.4 eV.", "Light of 589 nm lies above the direct gap, so the index there is the real part of a complex one, which we haven't tested and which can change fast with the wavelength. The mean index doesn't rise from 656 nm to 486, where it is 5.14 and 3.93, so it has no Abbe number.", "Sunlight (AM1.5G) offers 61.1 mA/cm² above the band gap of 0.65 eV, of which a film 500 nm thick on a mirror, with no reflection at its front, absorbs 36.7 by direct transitions. With only the radiative loss of a perfect absorber with that gap, a film's efficiency would be 12.3%. With so indirect a gap a real film also absorbs with a phonon's help, as silicon does, and could be far more efficient.", "Without the coupling, by the same functional and shift, absorption would reach 1 per μm at 1.60 eV, which is 0.65 eV above its band gap of 0.95 eV; the spread between polarisations would be 0.36 eV; at 589 nm the absorption would be 30 per μm and the index 5.49; a film's efficiency would be 14.9%."]}, "run_times": {"this_property": ["r²SCAN single point, 2 runs (15 atoms): 9 s (3×3×3 k-mesh) and 16 s (5×5×5 k-mesh) on 4 vCPUs (AMD EPYC).", "r²SCAN single point with band energies, 2 runs (15 atoms, 4×4×4 k-mesh): 11 s (bands at 40 k-points) and 14 s (bands at 62 k-points) on 16 vCPUs (AMD EPYC).", "HSE06 single point with band energies (15 atoms, 50 k-points, bands at 3 k-points): 53 s on 16 vCPUs (AMD EPYC).", "HSE06 single point (15 atoms, 50 k-points): 33 s on 16 vCPUs (AMD EPYC).", "r²SCAN+SOC single point with band energies (15 atoms, 50 k-points, with a search for the band edges over many further k-points): 23 s on 16 vCPUs (AMD EPYC).", "r²SCAN+SOC ground state and band symmetries (15 atoms, 4×4×4 k-mesh): 1.9 min on 16 vCPUs (AMD EPYC).", "r²SCAN+SOC single point with independent-particle optics (15 atoms, 4×4×4 k-mesh, 12×12×12 k-mesh for the optics, 392 bands): 12 min on 16 vCPUs (AMD EPYC).", "r²SCAN single point with independent-particle optics (15 atoms, 4×4×4 k-mesh, 12×12×12 k-mesh for the optics, 196 bands): 86 s on 16 vCPUs (AMD EPYC).", "r²SCAN single point with independent-particle optics (15 atoms, 108 k-points, 196 bands, k·p interpolation between the k-points): 96 s on 4 vCPUs (AMD EPYC).", "Together these used 4.7 vCPU-hours."]}}